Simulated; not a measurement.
{"series": "A free film of a compound in the phase rutile (P4₂/mnm) with (110) faces, 4 layers of cations thick, in a 2×1 cell, at its crystal's own lattice, with 2 × (O replaced by NH) on each face of the cell", "what_changes": "the compound", "about": "These values are gathered from the members' own records, and the series may have further members that aren't given here. A pair of members is compared in the methods that have both. The methods disagree on it if two put it in opposite orders, each by more than any stated margin, and it's otherwise too close to tell if one is within that margin. Signs are counted likewise. A percentage is null where the mean size is within the margin. Agreement between methods doesn't show that they're right.", "quantities": [{"quantity": "the mean surface energy of its two faces, against free NH3 and H2O at 0 K, in J/m²", "methods_and_checks": ["Single points, in VASP unless another code is named, on r²SCAN+rVV10 structures that the learned potential PET-MAD searched, at 0 K with static nuclei. One-shot HSE06 is HSE06's energy and levels on r²SCAN+rVV10's orbitals, without self-consistency. It hasn't been checked against measurements. A search with twice the effort, from another seed, found a lower form, by over 0.02 J/m², in 3 of 34 films with an ending or moved ions that keep their phase. The largest gain was 0.09 J/m², or 8% of their mean surface energy. The records give the forms so found, but a film with no such start may have missed as much."], "members": [{"member": "TiO2", "r²SCAN+rVV10": 1.699, "r²SCAN": 1.498, "PBEsol": 1.333, "LDA": 1.55, "one-shot HSE06": 1.293, "HSE06": 1.308}, {"member": "SnO2", "r²SCAN+rVV10": 1.695, "r²SCAN": 1.509, "PBEsol": 1.263, "LDA": 1.449, "one-shot HSE06": 1.353}, {"member": "GeO2", "r²SCAN+rVV10": 1.556, "r²SCAN": 1.324, "PBEsol": 1.082, "LDA": 1.319, "one-shot HSE06": 1.127}], "agreement": {"margin": 0.02, "all methods": {"on_each_member's_sign": {"agree": 3, "disagree": 0}, "on_each_pair's_order": {"agree": 2, "disagree": 1}}, "r²SCAN against r²SCAN+rVV10": {"on_each_member's_sign": {"agree": 3, "disagree": 0}, "on_each_pair's_order": {"agree": 2, "disagree": 0, "too_close_to_tell": 1}, "mean_difference": -0.206, "mean_absolute_difference_as_percent_of_the_mean_size": 12.5, "mean_absolute_difference_in_changes_between_members_as_percent_of_their_mean_size": 32.2}, "PBEsol against r²SCAN+rVV10": {"on_each_member's_sign": {"agree": 3, "disagree": 0}, "on_each_pair's_order": {"agree": 2, "disagree": 0, "too_close_to_tell": 1}, "mean_difference": -0.424, "mean_absolute_difference_as_percent_of_the_mean_size": 25.7, "mean_absolute_difference_in_changes_between_members_as_percent_of_their_mean_size": 75.5}, "LDA against r²SCAN+rVV10": {"on_each_member's_sign": {"agree": 3, "disagree": 0}, "on_each_pair's_order": {"agree": 2, "disagree": 0, "too_close_to_tell": 1}, "mean_difference": -0.211, "mean_absolute_difference_as_percent_of_the_mean_size": 12.8, "mean_absolute_difference_in_changes_between_members_as_percent_of_their_mean_size": 67.8}, "one-shot HSE06 against r²SCAN+rVV10": {"on_each_member's_sign": {"agree": 3, "disagree": 0}, "on_each_pair's_order": {"agree": 2, "disagree": 0, "too_close_to_tell": 1}, "mean_difference": -0.392, "mean_absolute_difference_as_percent_of_the_mean_size": 23.8, "mean_absolute_difference_in_changes_between_members_as_percent_of_their_mean_size": 60.8}}}, {"quantity": "the film's energy over the compound's usual crystal, against free NH3 and H2O at 0 K, in meV per cation", "methods_and_checks": ["Single points, in VASP unless another code is named, on r²SCAN+rVV10 structures that the learned potential PET-MAD searched, at 0 K with static nuclei. One-shot HSE06 is HSE06's energy and levels on r²SCAN+rVV10's orbitals, without self-consistency. It hasn't been checked against measurements. A search with twice the effort, from another seed, found a lower form, by over 0.02 J/m², in 3 of 34 films with an ending or moved ions that keep their phase. The largest gain was 0.09 J/m², or 8% of their mean surface energy. The records give the forms so found, but a film with no such start may have missed as much."], "members": [{"member": "TiO2", "r²SCAN+rVV10": 507.2, "r²SCAN": 447.1, "PBEsol": 398.0, "LDA": 462.7, "one-shot HSE06": 385.9, "HSE06": 390.3}, {"member": "SnO2", "r²SCAN+rVV10": 568.5, "r²SCAN": 506.2, "PBEsol": 423.6, "LDA": 486.0, "one-shot HSE06": 453.7}, {"member": "GeO2", "r²SCAN+rVV10": 434.7, "r²SCAN": 370.0, "PBEsol": 302.3, "LDA": 368.5, "one-shot HSE06": 314.9}], "agreement": {"margin": 3.0, "all methods": {"on_each_member's_sign": {"agree": 3, "disagree": 0}, "on_each_pair's_order": {"agree": 3, "disagree": 0}}, "r²SCAN against r²SCAN+rVV10": {"on_each_member's_sign": {"agree": 3, "disagree": 0}, "on_each_pair's_order": {"agree": 3, "disagree": 0}, "mean_difference": -62.4, "mean_absolute_difference_as_percent_of_the_mean_size": 12.4, "mean_absolute_difference_in_changes_between_members_as_percent_of_their_mean_size": 3.4}, "PBEsol against r²SCAN+rVV10": {"on_each_member's_sign": {"agree": 3, "disagree": 0}, "on_each_pair's_order": {"agree": 3, "disagree": 0}, "mean_difference": -129.0, "mean_absolute_difference_as_percent_of_the_mean_size": 25.6, "mean_absolute_difference_in_changes_between_members_as_percent_of_their_mean_size": 26.7}, "LDA against r²SCAN+rVV10": {"on_each_member's_sign": {"agree": 3, "disagree": 0}, "on_each_pair's_order": {"agree": 3, "disagree": 0}, "mean_difference": -64.4, "mean_absolute_difference_as_percent_of_the_mean_size": 12.8, "mean_absolute_difference_in_changes_between_members_as_percent_of_their_mean_size": 28.4}, "one-shot HSE06 against r²SCAN+rVV10": {"on_each_member's_sign": {"agree": 3, "disagree": 0}, "on_each_pair's_order": {"agree": 3, "disagree": 0}, "mean_difference": -119.0, "mean_absolute_difference_as_percent_of_the_mean_size": 23.6, "mean_absolute_difference_in_changes_between_members_as_percent_of_their_mean_size": 4.9}}}, {"quantity": "the film's gap, in eV", "methods_and_checks": ["Single points, in VASP unless another code is named, on r²SCAN+rVV10 structures that the learned potential PET-MAD searched, at 0 K with static nuclei. One-shot HSE06 is HSE06's energy and levels on r²SCAN+rVV10's orbitals, without self-consistency. The crystals' ionisation energies in HSE06, one-shot or self-consistent, against 9 from photoemission on oxides and GaN: 7% off on average (our mark is 10%), and 3 are too large in size; the changes between them are 71% off (mark 50%), and 24 of 27 go the right way. This missed our marks. A search with twice the effort, from another seed, found a lower form, by over 0.02 J/m², in 3 of 34 films with an ending or moved ions that keep their phase. The largest gain was 0.09 J/m², or 8% of their mean surface energy. The records give the forms so found, but a film with no such start may have missed as much. With hydrogen on the faces, the levels depend on which of several nearly tied arrangements is lowest. In 33 of our first 94 watered films with several forms, those within 0.1 eV of each other differed by over 0.5 eV in the vacuum's step, and by up to 1.9 eV, or 30% of an ionisation energy. One-shot gaps are wider than self-consistent ones by 10% in TiO2, 32% in CeO2, and within 5% of them in our other compounds that had both."], "members": [{"member": "TiO2", "r²SCAN+rVV10": 2.22, "one-shot HSE06": 3.67, "HSE06": 3.27}, {"member": "SnO2", "r²SCAN+rVV10": 1.37, "one-shot HSE06": 2.32}, {"member": "GeO2", "r²SCAN+rVV10": 2.21, "one-shot HSE06": 3.32}], "agreement": {"margin": 0.05, "all methods": {"on_each_member's_sign": {"agree": 3, "disagree": 0}, "on_each_pair's_order": {"agree": 2, "disagree": 0, "too_close_to_tell": 1}}, "one-shot HSE06 against r²SCAN+rVV10": {"on_each_member's_sign": {"agree": 3, "disagree": 0}, "on_each_pair's_order": {"agree": 2, "disagree": 0, "too_close_to_tell": 1}, "mean_difference": 1.17, "mean_absolute_difference_as_percent_of_the_mean_size": 60.5, "mean_absolute_difference_in_changes_between_members_as_percent_of_their_mean_size": 58.8}}}, {"quantity": "the crystal's ionisation energy through the film's faces, as their mean, in eV", "methods_and_checks": ["Single points, in VASP unless another code is named, on r²SCAN+rVV10 structures that the learned potential PET-MAD searched, at 0 K with static nuclei. One-shot HSE06 is HSE06's energy and levels on r²SCAN+rVV10's orbitals, without self-consistency. The crystals' ionisation energies in HSE06, one-shot or self-consistent, against 9 from photoemission on oxides and GaN: 7% off on average (our mark is 10%), and 3 are too large in size; the changes between them are 71% off (mark 50%), and 24 of 27 go the right way. This missed our marks. A search with twice the effort, from another seed, found a lower form, by over 0.02 J/m², in 3 of 34 films with an ending or moved ions that keep their phase. The largest gain was 0.09 J/m², or 8% of their mean surface energy. The records give the forms so found, but a film with no such start may have missed as much. With hydrogen on the faces, the levels depend on which of several nearly tied arrangements is lowest. In 33 of our first 94 watered films with several forms, those within 0.1 eV of each other differed by over 0.5 eV in the vacuum's step, and by up to 1.9 eV, or 30% of an ionisation energy. One-shot gaps are wider than self-consistent ones by 10% in TiO2, 32% in CeO2, and within 5% of them in our other compounds that had both."], "members": [{"member": "TiO2", "r²SCAN+rVV10": 5.84, "one-shot HSE06": 6.52, "HSE06": 6.5}, {"member": "SnO2", "r²SCAN+rVV10": 6.65, "one-shot HSE06": 7.52}, {"member": "GeO2", "r²SCAN+rVV10": 6.42, "one-shot HSE06": 7.32}], "agreement": {"margin": 0.05, "all methods": {"on_each_member's_sign": {"agree": 3, "disagree": 0}, "on_each_pair's_order": {"agree": 3, "disagree": 0}}, "one-shot HSE06 against r²SCAN+rVV10": {"on_each_member's_sign": {"agree": 3, "disagree": 0}, "on_each_pair's_order": {"agree": 3, "disagree": 0}, "mean_difference": 0.817, "mean_absolute_difference_as_percent_of_the_mean_size": 13.0, "mean_absolute_difference_in_changes_between_members_as_percent_of_their_mean_size": 27.2}}}, {"quantity": "the energy of the change from the bare film, against free NH3 and H2O at 0 K, in eV for each (O replaced by NH)", "methods_and_checks": ["Single points, in VASP unless another code is named, on r²SCAN+rVV10 structures that the learned potential PET-MAD searched, at 0 K with static nuclei. One-shot HSE06 is HSE06's energy and levels on r²SCAN+rVV10's orbitals, without self-consistency. It hasn't been checked against measurements. A search with twice the effort, from another seed, found a lower form, by over 0.02 J/m², in 3 of 34 films with an ending or moved ions that keep their phase. The largest gain was 0.09 J/m², or 8% of their mean surface energy. The records give the forms so found, but a film with no such start may have missed as much."], "members": [{"member": "TiO2", "r²SCAN+rVV10": 1.033, "r²SCAN": 1.076, "PBEsol": 0.967, "LDA": 0.931, "one-shot HSE06": 0.991, "HSE06": 0.991}, {"member": "SnO2", "r²SCAN+rVV10": 0.241, "r²SCAN": 0.276, "PBEsol": 0.17, "LDA": 0.139, "one-shot HSE06": 0.184}, {"member": "GeO2", "r²SCAN+rVV10": 0.149, "r²SCAN": 0.187, "PBEsol": 0.093, "LDA": 0.048, "one-shot HSE06": 0.112}], "agreement": {"margin": 0.03, "all methods": {"on_each_member's_sign": {"agree": 3, "disagree": 0}, "on_each_pair's_order": {"agree": 3, "disagree": 0}}, "r²SCAN against r²SCAN+rVV10": {"on_each_member's_sign": {"agree": 3, "disagree": 0}, "on_each_pair's_order": {"agree": 3, "disagree": 0}, "mean_difference": 0.0387, "mean_absolute_difference_as_percent_of_the_mean_size": 8.2, "mean_absolute_difference_in_changes_between_members_as_percent_of_their_mean_size": 0.9}, "PBEsol against r²SCAN+rVV10": {"on_each_member's_sign": {"agree": 3, "disagree": 0}, "on_each_pair's_order": {"agree": 3, "disagree": 0}, "mean_difference": -0.0643, "mean_absolute_difference_as_percent_of_the_mean_size": 13.6, "mean_absolute_difference_in_changes_between_members_as_percent_of_their_mean_size": 1.7}, "LDA against r²SCAN+rVV10": {"on_each_member's_sign": {"agree": 3, "disagree": 0}, "on_each_pair's_order": {"agree": 3, "disagree": 0}, "mean_difference": -0.102, "mean_absolute_difference_as_percent_of_the_mean_size": 21.4, "mean_absolute_difference_in_changes_between_members_as_percent_of_their_mean_size": 0.1}, "one-shot HSE06 against r²SCAN+rVV10": {"on_each_member's_sign": {"agree": 3, "disagree": 0}, "on_each_pair's_order": {"agree": 3, "disagree": 0}, "mean_difference": -0.0453, "mean_absolute_difference_as_percent_of_the_mean_size": 9.6, "mean_absolute_difference_in_changes_between_members_as_percent_of_their_mean_size": 2.3}}}, {"quantity": "the mean surface stress, in N/m", "methods_and_checks": ["Single points, in VASP unless another code is named, on r²SCAN+rVV10 structures that the learned potential PET-MAD searched, at 0 K with static nuclei. One-shot HSE06 is HSE06's energy and levels on r²SCAN+rVV10's orbitals, without self-consistency. It hasn't been checked against measurements. A search with twice the effort, from another seed, found a lower form, by over 0.02 J/m², in 3 of 34 films with an ending or moved ions that keep their phase. The largest gain was 0.09 J/m², or 8% of their mean surface energy. The records give the forms so found, but a film with no such start may have missed as much."], "members": [{"member": "TiO2", "r²SCAN+rVV10": 0.77}, {"member": "SnO2", "r²SCAN+rVV10": 0.85}, {"member": "GeO2", "r²SCAN+rVV10": 0.56}]}]}